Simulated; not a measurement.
{"formula": "IrIn6Sb2", "space_group": "P-62m", "property": "relaxed structure and formation energy", "method": {"name": "r²SCAN+rVV10", "program": "dft"}, "notes": ["A learned potential took the relaxation's first steps, and DFT finished it. No distortion of lower symmetry was looked for, except any that an order of spins or orbitals brings, so the crystal may be unstable against one.", "The values with spin–orbit coupling rest on a further run, with no atom moved. All the others leave it out.", "The hull is built from a list of measured and predicted phases of these elements, in the same method. Most of those were relaxed by a learned potential and then loosely by DFT, which in a few left the potential's cell as it was.", "In our tests the cohesive energies of 22 transition metals missed by 0.4 eV per atom on average, and a compound carries its elements' errors in proportion.", "The states at the Fermi level are averaged over about 0.1 eV.", "A label such as In1 counts that element's sites, in the structure's order.", "The formation energy is relative to fcc Ir, fcc In and rhombohedral Sb.", "Our list of phases has no other structure of this formula, so none was compared."], "values": {"formation_energy_eV_per_atom": -0.1, "energy_above_hull_meV_per_atom": 116, "cohesive_energy_eV_per_atom": 3.33, "band_gap_eV": 0.0, "states_at_fermi_level_per_eV_per_atom": 0.34, "unenhanced_sommerfeld_coefficient_mJ_per_K2_per_mol_of_atoms": 0.8, "density_g_per_cm3": 8.49, "volume_Å3_per_atom": 24.44, "magnetic_order": "none", "formation_energy_with_spin_orbit_eV_per_atom": -0.098, "band_gap_with_spin_orbit_eV": 0.0, "states_at_fermi_level_with_spin_orbit_per_eV_per_atom": 0.35, "dimensions_of_bonding": 3, "is_polar": false, "nearest_neighbours_Å": {"Ir–In": 2.81, "In–Sb": 3.02}, "neighbours": {"Ir": "9 In (6 at 2.81 and 3 at 2.83 Å) [tricapped trigonal prism]", "In1": "1 Ir at 2.83 Å, 4 Sb at 3.25 Å and 4 In at 3.27 Å", "In2": "2 Ir at 2.81 Å, 2 Sb at 3.02 Å and 6 In (2 at 3.17 and 4 at 3.27 Å)", "Sb": "9 In (3 at 3.02 and 6 at 3.25 Å)"}, "lowest_mixture_of_other_formulas": [{"formula": "InSb", "space_group": "F-43m", "share_of_atoms": 0.444, "formation_energy_eV_per_atom": -0.201, "structure_is_from": "the Materials Project"}, {"formula": "Ir2In9", "space_group": "P2_1/c", "share_of_atoms": 0.407, "formation_energy_eV_per_atom": -0.212, "structure_is_by_analogy": true}, {"formula": "IrIn3", "space_group": "Pnma", "share_of_atoms": 0.148, "formation_energy_eV_per_atom": -0.267, "structure_is_from": "the Materials Project"}], "energy_above_that_mixture_meV_per_atom": 116}, "structure": {"cell": {"a": 7.724, "c": 4.257}, "sites": [["Ir", "1a", 0, 0, 0], ["In", "3f", 0.3661, 0, 0], ["In", "3g", 0.763, 0, 0.5], ["Sb", "2d", "1/3", "2/3", 0.5]], "relaxed_in": "r²SCAN+rVV10", "before_relaxation": {"source": "a calculated one from the Alexandria database", "space_group": "P-62m", "cell": {"a": 7.871, "c": 4.279}, "sites": [["Ir", "1a", 0, 0, 0], ["In", "3f", 0.3676, 0, 0], ["In", "3g", 0.763, 0, 0.5], ["Sb", "2d", "1/3", "2/3", 0.5]]}}, "notes_on_the_results": {"notes": ["No lower state came from starting with parallel or opposed spins."], "on_the_method": {"known_error": "On compounds with a large volume per atom in our tests, it missed measured formation enthalpies by 0.06 eV per atom and volumes by 1.7% on average. Its competing phases and elements may have used any of our builds. Put on one zero, their energies agreed within 0.13 meV per atom in nine of ten, but about one magnetic run in fifty ended in another state."}}, "run_times": {"relaxation_and_ground_state": ["The learned potential PET-MAD, first guess at the structure, which DFT may not use (9 atoms): 12 s on 4 vCPUs (AMD EPYC).", "r²SCAN+rVV10 single point, 7 runs (9 atoms): from 14 s (288 k-points, light settings) to 27 s (200 k-points, spin-polarised, light settings) on 4 vCPUs (Intel Xeon), summing to 2.5 min.", "r²SCAN+rVV10 single point, 3 runs (18 atoms, spin-polarised, light settings): from 8 s (100 k-points) to 18 s (180 k-points) on 16 vCPUs (AMD EPYC), summing to 41 s.", "r²SCAN+rVV10 relaxation, 2 runs (9 atoms): 11 s (225 k-points, 5 steps) and 12 s (588 k-points, 4 steps) on 16 vCPUs (AMD EPYC).", "r²SCAN+rVV10 single point with band energies (9 atoms, 225 k-points, bands at 120 k-points): 18 s on 16 vCPUs (Intel Xeon).", "r²SCAN+rVV10 single point with density of states (9 atoms, 112 k-points, 896-point k-mesh for the density of states): 30 s on 4 vCPUs (Intel Xeon).", "r²SCAN+rVV10+SOC single point with density of states (9 atoms, 112 k-points, 896-point k-mesh for the density of states): 23 s on 16 vCPUs (AMD EPYC).", "Together these used 41 vCPU-minutes."]}}